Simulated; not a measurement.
{"title": "Dissociative adsorption, on bare monoclinic WO₃(001): H₂S dissociates at a bond to H", "sort": "dissociative adsorption", "process": "Steps of this sort occur in chemical vapour and atomic layer deposition. These molecules and this surface are one of many combinations that were calculated for comparison, and need not be a working process.", "equation": "H₂S → SH* + H*", "notation": "A star marks what is bound to the surface.", "surface": "bare monoclinic WO₃(001)", "molecules": ["H₂S, hydrogen sulfide"], "series": [{"series": "on several surfaces: H₂S dissociates at a bond to H", "what_changes": "the surface", "here": "bare monoclinic WO₃(001)"}, {"series": "on bare monoclinic WO₃(001): HY dissociates at a bond to H", "what_changes": "the molecule HY", "here": "H₂S"}], "method": {"slab": "The slab was cut from the bulk crystal, with 4 layers of octahedra, of which the lowest 2 are held. Half of the outer W keep their upright O. Its back is bare and relaxed. The cell has r²SCAN+rVV10's own lattice constants. The crystal's relaxed lattice is up to 2.5% from the measured one (Acta Cryst. B 25, 1420), and the slab's W planes lie 3 to 4% further apart than in that relaxed crystal. For this record DFT relaxed all but the 64 held atoms of the slab's 128 (W₃₂O₉₆), in a periodic cell of 10.42 by 10.42 Å at 90° (1.08 nm²) that is 30 Å high.", "dft": "Plane-wave PAW DFT in our DFT code, with a cutoff of 540 eV (around which the plane waves fade out), a 2×2 mesh of k-points shifted from Γ by 0.5 and 0.5 of a step, Gaussian smearing of 0.01 eV and a dipole correction. Each gas is one molecule in a box, at the same cutoff. Structures were converged on r²SCAN+rVV10's own forces, to 0.03 eV/Å unless a doubt says otherwise, by our optimiser, in which a learned potential only chooses the next point. Each energy is then a single point with a search for lower electronic states, magnetic ones included. The values in HSE06-D3(BJ), rev-vdW-DF2 and RPBE are such single points on r²SCAN+rVV10's structures, and not those methods' own minima or saddles. RPBE has no dispersion term, so can put a state that dispersion binds, as it does a large adsorbed molecule, far too high.", "search": "Paths were searched with the potential PET-MAD (PET-MAD-S 1.6, learned from r²SCAN without spin), with D3(BJ) added. From 5 choices of reacting atoms it relaxed 250 poses with the bonds half made, tried to climb from 35 of them to saddles, and drove the bonds from 20 other starts, and found 38 paths, repeats included. The choices were of these sorts: with the molecule's H brought to an O atom bonded to one W, and its S to a W atom bonded to five O; with the molecule's H brought to an O atom bonded to two W, and its S to a W atom bonded to five O, across the bond between those; with the molecule's H brought to an O atom bonded to two W, and its S to a W atom bonded to five O. A second learned potential made 168 further searches for saddles and relaxed 200 poses of the adsorbed gas. 5 of the lowest paths were then tried in DFT. The record gives one that runs downhill from the gas if there is one, and otherwise the lowest, preferring those without side reactions. Each saddle has a negative curvature in DFT, and was followed down on both sides. A lower path, or another reaction altogether, may exist. Any barrier between the gas and the path's start wasn't searched for in DFT.", "zero_point_terms": "They are harmonic, from the vibrations of 10 atoms at and around the reacting bonds, with all the others held. Each is for r²SCAN+rVV10's own states, and needn't suit a method whose value is between others.", "warnings": "The optimiser's points go through the program's interface for dynamics, which can warn of a trajectory's energy whenever the search jumps to an unrelated structure. A real change of electronic state at a given structure shows against its single point, and is then listed as a doubt."}, "known_errors": ["This sort of step missed our check against measurements. Against 2 measured activation energies of water's and methanol's sticking on Si(001), with zero-point terms added, r²SCAN+rVV10 was off by 0.45 eV on average (123% of their mean size), and too low in each. On the same structures the error was 0.27 eV (74%) in HSE06-D3(BJ), 0.33 eV (92%) in rev-vdW-DF2, 0.15 eV (40%) in RPBE. An apparent activation energy of sticking is only a rough measure of the saddle's energy from the gas. No precursor was checked.", "In 97 random steps of this kind, searched with one potential, a second search with twice the tries found a path more than 0.1 eV lower, or one with no barrier, in 16, where barriers averaged 0.9 eV. Three slower ones hadn't ended, and neither search can find a mechanism that wasn't among its routes.", "On our structures, mostly of non-metals, VASP's single points repeated 133 of r²SCAN+rVV10's barriers to 0.008 eV on average (1% of their mean size), and 159 reaction energies to 0.012 eV (1%). A finer k-mesh moved such values by under 0.01 eV on average (under 1%), and by 0.17 eV at most.", "Energies are electronic ones, extrapolated to no smearing, with no zero-point, thermal or entropy terms and no spin–orbit coupling. They hold for this slab and coverage, and the slab's size wasn't varied for this case."], "reacting_bonds": {"site_and_mechanism": "with the molecule's H brought to an O atom bonded to two W, and its S to a W atom bonded to five O, across the bond between those", "bonds_to_form": ["H130–O124", "S129–W108"], "bonds_to_break": ["H130–S129"], "bonds_free_to_break_or_stay": ["O124–W108"]}, "outcome": "One saddle was found on the path.", "values": [{"quantity": "barrier", "definition": "The energy of the saddle less that of the adsorbed complex. The path itself starts 0.04 eV above the latter, and no barrier between those two was calculated.", "eV": {"r²SCAN+rVV10": 0.95, "HSE06-D3(BJ)": 1.1, "rev-vdW-DF2": 0.97, "RPBE": 1.09}, "agreement": "The slab's 3 methods with dispersion span 0.15 eV, or 16% of r²SCAN+rVV10's value.", "zero_point_term_to_add_eV": {"r²SCAN+rVV10": -0.04}}, {"quantity": "saddle's energy from the gas", "definition": "The energy of the saddle less that of the reactants apart. It's negative where the saddle lies below the gas's level.", "eV": {"r²SCAN+rVV10": 0.07, "HSE06-D3(BJ)": 0.2, "rev-vdW-DF2": 0.2, "RPBE": 0.99}, "agreement": "The slab's 3 methods with dispersion agree on the sign, and span 0.13 eV. RPBE, without dispersion, has the same sign as r²SCAN+rVV10.", "zero_point_term_to_add_eV": {"r²SCAN+rVV10": 0.05}}, {"quantity": "reverse barrier", "definition": "The energy of the saddle less that of the path's end.", "eV": {"r²SCAN+rVV10": 0.01, "HSE06-D3(BJ)": 0.01, "rev-vdW-DF2": -0.01, "RPBE": -0.05}, "agreement": "The slab's 3 methods with dispersion lie on both sides of zero, and span 0.02 eV.", "zero_point_term_to_add_eV": {"r²SCAN+rVV10": -0.07}}, {"quantity": "largest rise", "definition": "Each method's own largest rise from one state to a later one, between the reactants and the products, among the states that it calculated. In r²SCAN+rVV10 it's from the adsorbed complex to the saddle.", "eV": {"r²SCAN+rVV10": 0.95, "HSE06-D3(BJ)": 1.1, "rev-vdW-DF2": 0.98, "RPBE": 1.14}, "agreement": "The slab's 3 methods with dispersion span 0.15 eV, or 16% of r²SCAN+rVV10's value.", "zero_point_term_to_add_eV": {"r²SCAN+rVV10": -0.04}}, {"quantity": "adsorption energy", "definition": "The energy of the adsorbed complex less that of the reactants apart. It's negative where the gas binds, before it reacts. Only places near the reacting sites were searched.", "eV": {"r²SCAN+rVV10": -0.88, "HSE06-D3(BJ)": -0.91, "rev-vdW-DF2": -0.78, "RPBE": -0.1}, "agreement": "The slab's 3 methods with dispersion agree on the sign, and span 0.13 eV, or 15% of r²SCAN+rVV10's value. RPBE, without dispersion, has the same sign as r²SCAN+rVV10.", "zero_point_term_to_add_eV": {"r²SCAN+rVV10": 0.09}}, {"quantity": "reaction energy", "definition": "The energy of the path's end less that of the reactants apart. It's negative where the step releases energy. The product is the minimum in which this path ends, and may not be the lowest.", "eV": {"r²SCAN+rVV10": 0.06, "HSE06-D3(BJ)": 0.19, "rev-vdW-DF2": 0.21, "RPBE": 1.04}, "agreement": "The slab's 3 methods with dispersion agree on the sign, and span 0.15 eV. RPBE, without dispersion, has the same sign as r²SCAN+rVV10.", "zero_point_term_to_add_eV": {"r²SCAN+rVV10": 0.12}}], "rate_constants": {"about": "log₁₀ of rates in s⁻¹ over one saddle at one site, by harmonic transition-state theory. Each takes its method's energies, and r²SCAN+rVV10's quantum vibrations of the atoms that the zero-point terms cover, with those under 50 cm⁻¹ raised to that. The spread is that of the methods with dispersion. It isn't the whole error, since tunnelling, other paths, anharmonic motion and the other atoms' entropy are left out. None is given where a barrier is too low for the theory, or from a molecule that the method binds by under 3kT. They haven't been checked against measurements, and aren't rates of growth or etching.", "tables": [{"of": "From the gas over the saddle. It's for a free site and an ideal gas at 1 Torr, and holds while adsorbed molecules mostly desorb again. None is given where they would mostly fill the site.", "rates": [{"celsius": 100, "log10_per_second": {"r²SCAN+rVV10": -0.1, "HSE06-D3(BJ)": null, "rev-vdW-DF2": -1.9, "RPBE": -12.5}}, {"celsius": 200, "log10_per_second": {"r²SCAN+rVV10": 0.2, "HSE06-D3(BJ)": -1.2, "rev-vdW-DF2": -1.2, "RPBE": -9.6}, "spread_in_decades": 1.4}, {"celsius": 300, "log10_per_second": {"r²SCAN+rVV10": 0.4, "HSE06-D3(BJ)": -0.7, "rev-vdW-DF2": -0.8, "RPBE": -7.7}, "spread_in_decades": 1.2}, {"celsius": 400, "log10_per_second": {"r²SCAN+rVV10": 0.6, "HSE06-D3(BJ)": -0.4, "rev-vdW-DF2": -0.4, "RPBE": -6.3}, "spread_in_decades": 1.0}]}, {"of": "From the adsorbed complex over the saddle. The molecule can desorb instead, so this doesn't rank gases by how readily they react.", "rates": [{"celsius": 100, "log10_per_second": {"r²SCAN+rVV10": -0.1, "HSE06-D3(BJ)": -2.2, "rev-vdW-DF2": -0.4, "RPBE": null}, "spread_in_decades": 2.1}, {"celsius": 200, "log10_per_second": {"r²SCAN+rVV10": 2.5, "HSE06-D3(BJ)": 0.9, "rev-vdW-DF2": 2.2, "RPBE": null}, "spread_in_decades": 1.6}, {"celsius": 300, "log10_per_second": {"r²SCAN+rVV10": 4.2, "HSE06-D3(BJ)": 2.8, "rev-vdW-DF2": 3.9, "RPBE": null}, "spread_in_decades": 1.4}, {"celsius": 400, "log10_per_second": {"r²SCAN+rVV10": 5.3, "HSE06-D3(BJ)": 4.2, "rev-vdW-DF2": 5.1, "RPBE": null}, "spread_in_decades": 1.1}]}]}, "notes": ["A separate search over sites and conformers found no product of this equation alone that lies more than 0.05 eV below this path's.", "HSE06-D3(BJ)'s values are less sure, since the program warned of the surface before the step, the saddle, the path's end and the adsorbed complex (dispersion reference change)."], "states": {"about": "All of these are r²SCAN+rVV10's, unless a key names another method. An atom's number is its place in the cell, and a bonded neighbour is any atom within about 1.3 times the sum of the covalent radii, which at a saddle can be a mere contact. Energies count from the surface before the step, with any arriving gas far away. An imaginary wavenumber is from DFT's curvature along a direction that the optimiser's model gave, so its size is a lower limit. Stiff vibrations are the harmonic ones above 1300 cm⁻¹, of the atoms around the reacting bonds alone. A slab's gap and edges are those of the whole thin slab at its k-points, surface states and underside included, so they aren't the material's own. Those points omit Γ, so they can overstate even the slab's gap, and serve only to compare states. Where a molecule has no bound empty level, its LUMO is a state of its box. The dipole is the whole cell's, and is positive where its positive end is on top.", "in_order": [{"state": "the surface before the step", "is": "a minimum", "lengths_Å": {"O124–W108": 1.92}, "bonded_neighbours_Å": {"W108": "O96 1.73, O102 1.85, O122 1.87, O106 1.90, O124 1.92", "O124": "W118 1.88, W108 1.92"}, "bader_charges_e": {"W108": 3.13, "O124": -1.11}, "gap_eV": {"r²SCAN+rVV10": 2.05, "HSE06-D3(BJ)": 2.95}, "band_edges_from_the_vacuum_eV": {"r²SCAN+rVV10": {"highest_filled": -8.37, "lowest_empty": -6.32}, "HSE06-D3(BJ)": {"highest_filled": -9.12, "lowest_empty": -6.17}}, "dipole_e_Å": -0.01}, {"state": "the arriving gas", "is": "a molecule of H₂S", "lengths_Å": {"H130–S129": 1.34}, "stiff_vibrations_per_cm": [2703, 2716], "bonded_neighbours_Å": {"S129": "H131 1.34, H130 1.34", "H130": "S129 1.34"}, "bader_charges_e": {"S129": 0.05, "H130": -0.03}, "homo_lumo_gap_eV": {"r²SCAN+rVV10": 6.17, "HSE06-D3(BJ)": 6.44}}, {"state": "the adsorbed complex", "is": "a minimum off the path, the lowest that was found with the gas whole, which may lie at another site", "energy_eV": -0.88, "lengths_Å": {"H130–S129": 1.35, "S129–W110": 2.82, "H130–O127": 2.06}, "stiff_vibrations_per_cm": [2584, 2588], "bonded_neighbours_Å": {"W110": "O94 1.74, O119 1.85, O111 1.86, O114 1.92, O103 1.94, S129 2.82", "O127": "W115 1.70", "S129": "H130 1.35, H131 1.35, W110 2.82", "H130": "S129 1.35"}, "bader_charges_e": {"W110": 3.11, "O127": -0.85, "S129": -0.04, "H130": 0.08, "sum over the atoms from the gas": 0.13}, "gap_eV": {"r²SCAN+rVV10": 2.0, "HSE06-D3(BJ)": 2.74}, "dipole_e_Å": 0.19, "other_bonds_since_the_reactants": "W110–S129 formed"}, {"state": "the path's start", "is": "a minimum", "energy_eV": -0.84, "lengths_Å": {"H130–O124": 2.64, "S129–W108": 2.86, "H130–S129": 1.35, "O124–W108": 1.93}}, {"state": "the saddle", "is": "a saddle", "energy_eV": 0.07, "lengths_Å": {"H130–O124": 1.11, "S129–W108": 2.63, "H130–S129": 1.76, "O124–W108": 2.13}, "angles_deg": {"S129–H130–O124": 144, "W108–O124–H130": 86, "H130–S129–W108": 61, "O124–W108–S129": 69}, "imaginary_wavenumber_per_cm": 210, "stiff_vibrations_per_cm": [1606, 2653], "bonded_neighbours_Å": {"W108": "O96 1.76, O102 1.79, O122 1.86, O106 1.93, O124 2.13, S129 2.63", "O124": "H130 1.11, W118 1.92, W108 2.13", "S129": "H131 1.35, W108 2.63", "H130": "O124 1.11"}, "bader_charges_e": {"W108": 3.06, "O124": -1.18, "S129": -0.42, "H130": 0.52, "sum over the atoms from the gas": 0.12}, "gap_eV": {"r²SCAN+rVV10": 1.03, "HSE06-D3(BJ)": 1.66}, "dipole_e_Å": -0.08}, {"state": "the path's end", "is": "a minimum", "energy_eV": 0.06, "lengths_Å": {"H130–O124": 1.03, "S129–W108": 2.58, "H130–S129": 1.94, "O124–W108": 2.16}, "stiff_vibrations_per_cm": [2487, 2656], "bonded_neighbours_Å": {"W108": "O96 1.77, O102 1.80, O122 1.86, O106 1.93, O124 2.16, S129 2.58", "O124": "H130 1.03, W118 1.95, W108 2.16", "S129": "H131 1.35, W108 2.58", "H130": "O124 1.03"}, "bader_charges_e": {"W108": 3.05, "O124": -1.21, "S129": -0.44, "H130": 0.58, "sum over the atoms from the gas": 0.15}, "gap_eV": {"r²SCAN+rVV10": 0.77, "HSE06-D3(BJ)": 1.37}, "dipole_e_Å": -0.09}]}, "structures": {"about": "Positions in Å of the reacting groups and the atoms that hold them, with the vacuum along +z. The slab is periodic in its plane, so two bonded atoms may be printed a cell apart. The minima and saddles are r²SCAN+rVV10's.", "the path's start": "O96 3.90 0.93 17.76; O102 5.70 2.09 19.54; O106 5.39 -0.53 19.62; W108 4.23 0.97 19.47; W118 1.72 -1.71 20.16; O122 3.10 2.38 19.97; O124 2.83 -0.22 20.05; S129 4.54 1.05 22.32; H130 3.62 0.09 22.55; H131 5.56 0.18 22.47", "the saddle": "O96 3.88 0.86 17.78; O102 5.79 2.11 19.42; O106 5.39 -0.53 19.63; W108 4.33 1.07 19.48; W118 1.73 -1.82 20.10; O122 3.14 2.43 19.89; O124 2.77 -0.20 20.19; S129 4.31 0.99 22.10; H130 3.10 0.09 21.21; H131 5.10 -0.08 22.31", "the path's end": "O96 3.89 0.84 17.79; O102 5.81 2.11 19.38; O106 5.39 -0.53 19.63; W108 4.34 1.08 19.48; W118 1.72 -1.85 20.07; O122 3.15 2.45 19.88; O124 2.74 -0.19 20.16; S129 4.36 1.05 22.06; H130 2.97 0.07 21.14; H131 5.13 -0.03 22.28"}, "run_times": ["search for the step's paths with the learned potential PET-MAD and D3(BJ) (131 atoms): 4,793 s on 16 vCPUs (AMD EPYC).", "first guesses at the step's saddles with the learned potential PET-MAD and D3(BJ) (131 atoms): 606 s on 16 vCPUs (AMD EPYC).", "searches for saddles and their ends with a learned potential, and not DFT, 3 runs (131 atoms): 21 to 57 s each on one shared H100.", "turning groups about their bonds, with no energies: 2 s on 4 vCPUs (AMD EPYC).", "relaxations with a learned potential, and not DFT, 2 runs (131 atoms): 45 to 48 s each on one shared H100.", "checks of the proposed structures with the learned potential PET-MAD and D3(BJ), 2 runs (131 atoms): 38 to 491 s each on 8 vCPUs (AMD EPYC, Intel Xeon).", "r²SCAN+rVV10 relaxation in our DFT code, with the learned potential PET-MAD choosing the steps, 11 runs (128 to 131 atoms): 99 to 628 s each on 16 vCPUs (AMD EPYC, Intel Xeon).", "r²SCAN+rVV10 single point in our DFT code, with a search for lower electronic states, 14 runs (128 to 131 atoms): 314 to 1,173 s each on 16 vCPUs (AMD EPYC 9755, Intel Xeon, Intel Xeon 6975P-C).", "r²SCAN+rVV10 relaxation of a molecule in our DFT code, with the learned potential PET-MAD choosing the steps (3 atoms): 14 s on 8 vCPUs (AMD EPYC).", "r²SCAN+rVV10 single point of a molecule in our DFT code, with a search for lower electronic states (3 atoms): 20 s on 8 vCPUs (AMD EPYC).", "r²SCAN+rVV10 search for saddles and their ends in our DFT code, with the learned potential PET-MAD choosing the steps (131 atoms): 4,442 s on 16 vCPUs (AMD EPYC).", "search for the lowest product with the learned potential PET-MAD and D3(BJ) (131 atoms): 780 s on 16 vCPUs (AMD EPYC).", "rev-vdW-DF2 single point of a molecule in our DFT code, with a search for lower electronic states (3 atoms): 12 s on 8 vCPUs (AMD EPYC).", "RPBE single point of a molecule in our DFT code, with a search for lower electronic states (3 atoms): 6 s on 8 vCPUs (AMD EPYC).", "HSE06-D3(BJ) single point of a molecule in our DFT code, with a search for lower electronic states (3 atoms): 11 s on 8 vCPUs (AMD EPYC).", "rev-vdW-DF2 single point in our DFT code, with a search for lower electronic states (128 atoms): 102 s on 16 vCPUs (AMD EPYC).", "RPBE single point in our DFT code, with a search for lower electronic states (128 atoms): 90 s on 16 vCPUs (AMD EPYC).", "HSE06-D3(BJ) single point in our DFT code, with a search for lower electronic states (128 atoms): 35 s on one H100.", "rev-vdW-DF2 single points on 3 structures in our DFT code, with a search for lower electronic states (131 atoms): 1,075 s on 16 vCPUs (AMD EPYC 9755).", "RPBE single points on 3 structures in our DFT code, with a search for lower electronic states (131 atoms): 515 s on 16 vCPUs (AMD EPYC).", "HSE06-D3(BJ) single points on 3 structures in our DFT code, with a search for lower electronic states (131 atoms): 102 s on one H100.", "r²SCAN+rVV10 force constants by finite differences in our DFT code, 4 runs (128 to 131 atoms): 1,389 to 2,311 s each on 16 vCPUs (AMD EPYC 9755, Intel Xeon, Intel Xeon 6975P-C).", "r²SCAN+rVV10 force constants by finite differences in our DFT code (3 atoms): 31 s on 8 vCPUs (AMD EPYC)."]}